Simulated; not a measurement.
{"material": "monolayer arsenene on Hf(0001)", "family": "contacts to monolayer semiconductors", "design": {"channel": "arsenene", "contact": "Hf", "face": null}, "system": "monolayer arsenene on Hf(0001)", "channel": "arsenene", "contact": "Hf", "contact_structure": "hcp", "contact_face": "(0001)", "method": "One unstrained sheet on a slab of the contact, relaxed in r²SCAN+rVV10 by our DFT code, with 0.1 eV of Gaussian smearing, from a structure that the learned potential PET-MAD had chosen and relaxed. The free sheet's HSE06 band edges, with spin–orbit shifts from r²SCAN in VASP, are placed by the electrostatic potential at the sheet's innermost atoms. The values are the cells' weighted mean.", "check_against_measurements": {"summary": "Against published spectra of 18 monolayers on clean conductors (such as those of Bruix et al.), hole barriers were 0.20 eV off (root mean square, and 0.64 at worst), and the change from one channel to another 0.13 eV off, while three monolayer transistors' electron barriers (Xing et al. and Liu et al.) were 0.16 to 0.63 eV under the calculated ones. The change from one contact to another is much less sure: in those spectra it was 0.23 eV off, no better than predicting no change (0.20), and in devices, mostly of thicker flakes that were calculated as one sheet, it was 0.34 eV off against 0.42, a gain that rests on one laboratory's series, with only 5 of 14 large calculated changes measured at half their size or more. One more measured contact gave no result, as its relaxation didn't settle. A later comparison, with one spectrum each of MoSSe, WSSe, PtTe₂, phosphorene, arsenene and PbI₂ (such as that of Sakano et al.), was worse: their hole barriers were 0.38 eV off (0.73 for phosphorene), and a change of channel 0.41 eV, against 0.73 for predicting none. Beyond those, only the dichalcogenides of Mo and W, PtSe₂, InSe and GaSe were compared. The other properties, the metallic compounds and most of the other contacts weren't.", "properties": {"electron barrier": {"bar": "missed, with an error of 0.23 eV in a change of contact in spectra, against 0.20 for predicting no change, though it met the bar in devices and, over all the spectra, for a change of channel", "least_change_taken_as_resolved": "0.45 eV"}, "hole barrier": {"bar": "missed, with an error of 0.23 eV in a change of contact in spectra, against 0.20 for predicting no change, though it met the bar in devices and, over all the spectra, for a change of channel", "least_change_taken_as_resolved": "0.45 eV"}}, "failed": {"a barrier's change between two contacts, against spectra": "an error in a change of 0.23 eV, against a bar of 0.40 and 0.20 for predicting no change, though it beat that against devices"}}, "limits": "This is an ideal, clean and static contact to an undoped sheet, unlike a metal that is evaporated straight onto one. The free sheet's edges are moved rigidly, which leaves out the contact's screening of the gap and the mixing of their states. Barriers read from transistors can be far lower. Only pure Fe, Co and Ni have spin, and no charge density wave is looked for, though a contact's free top layer can relax into one. The sheet can shift one thin slab's work function by up to about 0.3 eV.", "caution": "Some of these results are doubtful; see the notes after them.", "definitions": "The electron barrier is the sheet's conduction edge less the Fermi level, and the hole barrier the Fermi level less its valence edge. The spacing is between the two facing planes of atoms. The work of separation parts the two without letting either relax.", "free_sheet": {"structure": "buckled honeycomb", "lattice_A": [3.559, 3.559], "ionisation_energy_eV": 5.683, "electron_affinity_eV": 3.578}, "values": {"electron_barrier_eV": 1.181, "hole_barrier_eV": 0.924, "work_function_of_slab_underside_eV": 4.615, "vacuum_level_change_on_adding_sheet_eV": -0.063, "rigid_work_of_separation_J_per_m2": 3.409, "spacing_between_outer_planes_A": 2.25}, "cells": [{"contact_thickness": "4 planes", "contact_strains": [-0.0145, -0.0145], "area_A2": 76.8, "weight": 0.5, "values": {"electron_barrier_eV": 1.181, "hole_barrier_eV": 0.924, "work_function_of_slab_underside_eV": 4.611, "vacuum_level_change_on_adding_sheet_eV": -0.063, "rigid_work_of_separation_J_per_m2": 3.379, "spacing_between_outer_planes_A": 2.253}, "largest_force_eV_per_A": 0.023, "structure_from_learned_potential": {"cell_A": [[-1.78, 9.248, 0.0], [-7.119, -6.165, 0.0], [0.0, 0.0, 25.782]], "symbols": ["As", "As", "As", "As", "As", "As", "As", "As", "As", "As", "As", "As", "As", "As", "Hf", "Hf", "Hf", "Hf", "Hf", "Hf", "Hf", "Hf", "Hf", "Hf", "Hf", "Hf", "Hf", "Hf", "Hf", "Hf", "Hf", "Hf", "Hf", "Hf", "Hf", "Hf", "Hf", "Hf", "Hf", "Hf", "Hf", "Hf", "Hf", "Hf", "Hf", "Hf", "Hf", "Hf", "Hf", "Hf"], "positions_A": [[-7.651, 2.511, 16.675], [-5.527, 3.823, 16.883], [-9.462, 5.86, 17.287], [-7.773, 6.866, 18.644], [-6.402, 6.603, 16.566], [-4.386, 7.241, 17.887], [-7.993, 8.791, 17.072], [-6.576, 9.83, 18.671], [-3.005, 5.444, 16.818], [-1.186, 6.637, 18.0], [-3.595, 9.176, 16.609], [-2.764, 10.139, 18.732], [-5.668, 11.194, 16.894], [-4.247, 12.099, 18.782], [-1.063, 6.245, 14.964], [-3.524, 4.109, 14.556], [-0.572, 3.091, 14.579], [-5.863, 2.05, 14.563], [-2.96, 1.023, 14.514], [-0.074, -0.048, 14.459], [-5.347, -1.016, 14.504], [-4.132, 7.167, 14.768], [-6.482, 5.048, 14.49], [-7.119, -1.37, 12.039], [-2.373, 2.74, 12.039], [-6.526, -4.453, 12.039], [-4.746, 0.685, 12.039], [-1.78, -0.342, 12.039], [-7.712, 1.712, 12.039], [-4.153, -2.398, 12.039], [-2.966, 5.823, 12.039], [-5.339, 3.768, 12.039], [-1.186, 6.165, 9.445], [-3.559, 4.11, 9.445], [-0.593, 3.082, 9.445], [-5.932, 2.055, 9.445], [-2.966, 1.028, 9.445], [0.0, 0.0, 9.445], [-5.339, -1.028, 9.445], [-4.153, 7.193, 9.445], [-6.526, 5.138, 9.445], [-7.119, -1.37, 7.0], [-2.373, 2.74, 7.0], [-6.526, -4.453, 7.0], [-4.746, 0.685, 7.0], [-1.78, -0.342, 7.0], [-7.712, 1.712, 7.0], [-4.153, -2.398, 7.0], [-2.966, 5.823, 7.0], [-5.339, 3.768, 7.0]]}, "structure_after_dft": {"cell_A": [[-1.78, 9.248, 0.0], [-7.119, -6.165, 0.0], [0.0, 0.0, 25.782]], "symbols": ["As", "As", "As", "As", "As", "As", "As", "As", "As", "As", "As", "As", "As", "As", "Hf", "Hf", "Hf", "Hf", "Hf", "Hf", "Hf", "Hf", "Hf", "Hf", "Hf", "Hf", "Hf", "Hf", "Hf", "Hf", "Hf", "Hf", "Hf", "Hf", "Hf", "Hf", "Hf", "Hf", "Hf", "Hf", "Hf", "Hf", "Hf", "Hf", "Hf", "Hf", "Hf", "Hf", "Hf", "Hf"], "positions_A": [[-7.671, 2.428, 16.658], [-5.535, 3.784, 16.842], [-9.436, 5.719, 17.211], [-7.827, 6.769, 18.622], [-6.356, 6.594, 16.586], [-4.419, 7.213, 17.954], [-8.088, 8.692, 17.135], [-6.593, 9.801, 18.642], [-3.021, 5.492, 16.754], [-1.212, 6.624, 18.04], [-3.665, 9.062, 16.55], [-2.834, 10.082, 18.701], [-5.708, 11.111, 16.811], [-4.236, 12.082, 18.673], [-1.06, 6.227, 14.891], [-3.507, 4.106, 14.541], [-0.59, 3.116, 14.508], [-5.864, 2.083, 14.548], [-2.967, 1.028, 14.459], [-0.08, 0.015, 14.468], [-5.356, -1.022, 14.544], [-4.14, 7.155, 14.622], [-6.522, 5.065, 14.48], [-7.119, -1.37, 12.066], [-2.373, 2.74, 12.066], [-6.526, -4.453, 12.066], [-4.746, 0.685, 12.066], [-1.78, -0.342, 12.066], [-7.712, 1.712, 12.066], [-4.153, -2.398, 12.066], [-2.966, 5.823, 12.066], [-5.339, 3.768, 12.066], [-1.186, 6.165, 9.431], [-3.559, 4.11, 9.431], [-0.593, 3.082, 9.431], [-5.932, 2.055, 9.431], [-2.966, 1.028, 9.431], [0.0, 0.0, 9.431], [-5.339, -1.028, 9.431], [-4.153, 7.193, 9.431], [-6.526, 5.138, 9.431], [-7.119, -1.37, 7.045], [-2.373, 2.74, 7.045], [-6.526, -4.453, 7.045], [-4.746, 0.685, 7.045], [-1.78, -0.342, 7.045], [-7.712, 1.712, 7.045], [-4.153, -2.398, 7.045], [-2.966, 5.823, 7.045], [-5.339, 3.768, 7.045]]}}, {"contact_thickness": "5 planes", "contact_strains": [-0.0145, -0.0145], "area_A2": 76.8, "weight": 0.5, "values": {"electron_barrier_eV": 1.181, "hole_barrier_eV": 0.924, "work_function_of_slab_underside_eV": 4.618, "vacuum_level_change_on_adding_sheet_eV": -0.064, "rigid_work_of_separation_J_per_m2": 3.44, "spacing_between_outer_planes_A": 2.248}, "largest_force_eV_per_A": 0.024, "structure_from_learned_potential": {"cell_A": [[-1.78, 9.248, 0.0], [-7.119, -6.165, 0.0], [0.0, 0.0, 28.329]], "symbols": ["As", "As", "As", "As", "As", "As", "As", "As", "As", "As", "As", "As", "As", "As", "Hf", "Hf", "Hf", "Hf", "Hf", "Hf", "Hf", "Hf", "Hf", "Hf", "Hf", "Hf", "Hf", "Hf", "Hf", "Hf", "Hf", "Hf", "Hf", "Hf", "Hf", "Hf", "Hf", "Hf", "Hf", "Hf", "Hf", "Hf", "Hf", "Hf", "Hf", "Hf", "Hf", "Hf", "Hf", "Hf", "Hf", "Hf", "Hf", "Hf", "Hf", "Hf", "Hf", "Hf", "Hf"], "positions_A": [[-7.65, 2.512, 19.227], [-5.526, 3.822, 19.434], [-9.46, 5.856, 19.832], [-7.773, 6.861, 21.194], [-6.398, 6.601, 19.117], [-4.384, 7.235, 20.441], [-7.989, 8.786, 19.622], [-6.584, 9.831, 21.228], [-3.005, 5.441, 19.368], [-1.183, 6.635, 20.548], [-3.597, 9.172, 19.165], [-2.763, 10.14, 21.284], [-5.67, 11.192, 19.451], [-4.244, 12.102, 21.329], [-1.059, 6.245, 17.523], [-3.522, 4.108, 17.107], [-0.571, 3.092, 17.128], [-5.86, 2.049, 17.116], [-2.959, 1.023, 17.069], [-0.075, -0.048, 17.012], [-5.345, -1.018, 17.056], [-4.13, 7.166, 17.319], [-6.482, 5.046, 17.043], [-7.119, -1.37, 14.582], [-2.373, 2.74, 14.582], [-6.526, -4.453, 14.582], [-4.746, 0.685, 14.582], [-1.78, -0.342, 14.582], [-7.712, 1.712, 14.582], [-4.153, -2.398, 14.582], [-2.966, 5.823, 14.582], [-5.339, 3.768, 14.582], [-1.186, 6.165, 12.034], [-3.559, 4.11, 12.034], [-0.593, 3.082, 12.034], [-5.932, 2.055, 12.034], [-2.966, 1.028, 12.034], [0.0, 0.0, 12.034], [-5.339, -1.028, 12.034], [-4.153, 7.193, 12.034], [-6.526, 5.138, 12.034], [-7.119, -1.37, 9.447], [-2.373, 2.74, 9.447], [-6.526, -4.453, 9.447], [-4.746, 0.685, 9.447], [-1.78, -0.342, 9.447], [-7.712, 1.712, 9.447], [-4.153, -2.398, 9.447], [-2.966, 5.823, 9.447], [-5.339, 3.768, 9.447], [-1.186, 6.165, 7.0], [-3.559, 4.11, 7.0], [-0.593, 3.082, 7.0], [-5.932, 2.055, 7.0], [-2.966, 1.028, 7.0], [0.0, 0.0, 7.0], [-5.339, -1.028, 7.0], [-4.153, 7.193, 7.0], [-6.526, 5.138, 7.0]]}, "structure_after_dft": {"cell_A": [[-1.78, 9.248, 0.0], [-7.119, -6.165, 0.0], [0.0, 0.0, 28.329]], "symbols": ["As", "As", "As", "As", "As", "As", "As", "As", "As", "As", "As", "As", "As", "As", "Hf", "Hf", "Hf", "Hf", "Hf", "Hf", "Hf", "Hf", "Hf", "Hf", "Hf", "Hf", "Hf", "Hf", "Hf", "Hf", "Hf", "Hf", "Hf", "Hf", "Hf", "Hf", "Hf", "Hf", "Hf", "Hf", "Hf", "Hf", "Hf", "Hf", "Hf", "Hf", "Hf", "Hf", "Hf", "Hf", "Hf", "Hf", "Hf", "Hf", "Hf", "Hf", "Hf", "Hf", "Hf"], "positions_A": [[-7.668, 2.472, 19.199], [-5.511, 3.796, 19.383], [-9.421, 5.749, 19.796], [-7.797, 6.813, 21.175], [-6.349, 6.608, 19.125], [-4.392, 7.222, 20.48], [-8.076, 8.724, 19.66], [-6.561, 9.813, 21.166], [-3.002, 5.487, 19.289], [-1.209, 6.642, 20.567], [-3.623, 9.084, 19.084], [-2.845, 10.096, 21.262], [-5.682, 11.134, 19.335], [-4.235, 12.101, 21.233], [-1.063, 6.243, 17.426], [-3.527, 4.092, 17.085], [-0.59, 3.109, 17.081], [-5.88, 2.086, 17.086], [-2.955, 1.031, 17.001], [-0.072, 0.017, 16.99], [-5.362, -1.022, 17.086], [-4.158, 7.165, 17.183], [-6.531, 5.065, 17.028], [-7.119, -1.37, 14.583], [-2.373, 2.74, 14.583], [-6.526, -4.453, 14.583], [-4.746, 0.685, 14.583], [-1.78, -0.342, 14.583], [-7.712, 1.712, 14.583], [-4.153, -2.398, 14.583], [-2.966, 5.823, 14.583], [-5.339, 3.768, 14.583], [-1.186, 6.165, 12.052], [-3.559, 4.11, 12.052], [-0.593, 3.082, 12.052], [-5.932, 2.055, 12.052], [-2.966, 1.028, 12.052], [0.0, 0.0, 12.052], [-5.339, -1.028, 12.052], [-4.153, 7.193, 12.052], [-6.526, 5.138, 12.052], [-7.119, -1.37, 9.454], [-2.373, 2.74, 9.454], [-6.526, -4.453, 9.454], [-4.746, 0.685, 9.454], [-1.78, -0.342, 9.454], [-7.712, 1.712, 9.454], [-4.153, -2.398, 9.454], [-2.966, 5.823, 9.454], [-5.339, 3.768, 9.454], [-1.186, 6.165, 7.061], [-3.559, 4.11, 7.061], [-0.593, 3.082, 7.061], [-5.932, 2.055, 7.061], [-2.966, 1.028, 7.061], [0.0, 0.0, 7.061], [-5.339, -1.028, 7.061], [-4.153, 7.193, 7.061], [-6.526, 5.138, 7.061]]}}], "notes_on_the_results": {"notes": ["in the first cell, the atoms of the sheet's lowest plane lie from 1.99 to 2.65 Å over the contact's top plane, and the barriers are means over places that differ by up to 0.34 eV", "in the second cell, the atoms of the sheet's lowest plane lie from 1.98 to 2.69 Å over the contact's top plane, and the barriers are means over places that differ by up to 0.34 eV", "a bond in the sheet has changed by over 10%, so the barriers only say where the free sheet's edges would lie"]}, "run_times": ["starting structure from the learned potential PET-MAD, 2 runs (50 to 59 atoms): 66 to 72 s each on 16 vCPUs (AMD EPYC).", "r²SCAN+rVV10 relaxation in our DFT code, 2 runs (50 to 59 atoms): 302 to 786 s each on 16 vCPUs (AMD EPYC).", "r²SCAN+rVV10 single point in our DFT code, 2 runs (50 to 59 atoms): 477 to 710 s each on 16 vCPUs (Intel Xeon).", "r²SCAN+rVV10 single points on the whole and its two parts in our DFT code, 2 runs (50 to 59 atoms): 94 to 451 s each on 16 vCPUs (AMD EPYC)."]}